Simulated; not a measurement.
{"material": "SnP₃ on diamond(001)", "family": "contacts to diamond", "design": {"semiconductor": "diamond", "face": "(001)", "contact": "SnP3", "termination": null}, "name": "SnP₃ on diamond(001)", "semiconductor": "diamond", "semiconductor_face": "(001)", "contact": "SnP3", "contact_structure": "relaxed from COD 1527463", "contact_space_group": "R-3m", "spin": "none, so any magnetic order is left out", "terminating_element": null, "segregated_element": null, "method": "Periodic cells of alternating semiconductor and contact, each with two interfaces and its own orientation of the contact, which takes the strain. The learned potential PET-MAD chose each cell's endings and arrangement. Our DFT code then relaxed all but the semiconductor's middle in r²SCAN (PAW, 480 eV). A barrier joins r²SCAN's Fermi level to the bulk's HSE06 band edges through the electrostatic potential in that middle, with spin–orbit coupling in the valence edge. It and the interface energy are means of the cell's two interfaces. The interface energy is against the bulk semiconductor and the strained contact, whose strain energy is the learned potential's, at the chemical potentials given, which are in the middle of any range that is left free, and against the pure element for any added atoms. That with no reservoir has each cell at the potentials that favour it least, of those that the two crystals allow. A relaxation has settled once its forces are under 0.12 eV/Å and the next step promises under 0.03 eV, or once they are under 0.35 eV/Å and two steps have gained under 0.03 eV.", "check_against_measurements": {"summary": "This method failed its comparison with measurements on such contacts. Against published hole barriers of 38 contacts on bare or terminated diamond, it was 0.62 eV off (root mean square), and 0.31 eV too high on average. The difference between two contacts or terminations was 0.66 eV off, which ties with the 0.67 eV of predicting none. Compounds and interface energies are unchecked. That comparison came before terminated faces were made to keep their order, and a rerun of most of those cases was no better. The calculated gap is 5.30 eV, against a measured 5.47 (as quoted by Baumann and Nemanich, Journal of Applied Physics 83, 2072, 1998). So these values are this method's, and aren't known to be a real contact's.", "properties": {}}, "notes": ["with one cell, the barrier is that of the arrangement found, and another search could give a different one", "every interface is clean and at 0 K; the search lets the outer 3 to 4 Å of each crystal mix, which for a reactive metal can take up most or all of the contact, as that may be only 11 Å thick", "the search is short and can miss the lowest arrangement, and the barriers have no image lowering or band bending", "the k-mesh is shifted to leave out the zone's centre, so states at a band's very edge aren't sampled; a negative barrier means that the Fermi level lies in the band, and its size is rough", "VASP supplied the band edges' small steps from the k-mesh to the true extrema, and the spin–orbit shift"], "electron_barrier_eV": 3.5, "hole_barrier_eV": 1.8, "hse06_band_gap_eV": 5.3, "interface_energy_J_per_m2": 3.35, "interface_energy_with_no_reservoir_J_per_m2": 3.38, "values_are": "means over the cells", "cells_without_a_result": 0, "barrier_standard_error_eV": 0.14, "barrier_standard_error_is": "from the difference between a cell's two interfaces", "chemical_potentials_against_the_elements_eV": {"C": 0.0, "Sn": -0.11, "P": -0.04}, "cells": [{"contact_face": "(11-20)", "contact_strains_percent": [1.2, -4.7], "area_angstrom2": 44.4, "formula": "C147P23Sn6", "electron_barrier_eV": 3.5, "hole_barrier_eV": 1.8, "interface_energy_J_per_m2": 3.35, "rough_electron_barriers_at_the_semiconductors_upper_and_lower_faces_from_the_field_in_its_middle_eV": [3.64, 3.36], "k_mesh": [6, 4, 1], "largest_force_eV_per_angstrom": 0.237, "relaxation_settled": true, "thickest_mixed_layer_angstrom": 0.0, "contact_atoms": 29, "contact_atoms_over_3.6_angstrom_from_the_semiconductors": 17, "structure_from_the_learned_potential": {"lattice_angstrom": [[-5.035, -2.518, 0.0], [2.518, -7.553, 0.0], [-0.507, -1.343, 32.829]], "species": ["P", "Sn", "Sn", "P", "P", "P", "P", "P", "P", "C", "C", "C", "C", "C", "C", "C", "C", "C", "C", "C", "C", "C", "C", "C", "C", "C", "C", "C", "C", "C", "C", "C", "C", "C", "C", "C", "C", "C", "C", "C", "C", "C", "C", "C", "C", "C", "C", "C", "C", "C", "C", "C", "C", "C", "C", "C", "C", "C", "C", "C", "C", "C", "C", "C", "C", "C", "C", "C", "C", "C", "C", "C", "C", "C", "C", "C", "C", "C", "C", "C", "C", "C", "C", "C", "C", "C", "C", "C", "C", "C", "C", "C", "C", "C", "C", "C", "C", "C", "C", "C", "C", "C", "C", "C", "C", "C", "C", "C", "C", "C", "C", "C", "C", "C", "C", "C", "C", "C", "C", "C", "C", "C", "C", "C", "C", "C", "C", "C", "C", "C", "C", "C", "C", "C", "C", "C", "C", "C", "C", "C", "C", "C", "C", "C", "C", "C", "C", "C", "C", "C", "C", "C", "C", "C", "C", "C", "P", "P", "P", "P", "P", "Sn", "P", "Sn", "P", "P", "P", "P", "Sn", "Sn", "P", "P", "P", "P", "P", "P"], "cartesian_positions_angstrom": [[-2.536, -2.275, -14.27], [0.136, -1.029, -13.91], [-1.422, -6.202, -14.052], [1.114, -4.739, -13.848], [0.069, -2.823, -11.059], [-2.574, -9.776, -11.059], [0.115, -7.193, -11.068], [-2.515, -2.531, -11.081], [-2.642, -5.394, -11.059], [0.005, -1.26, -9.876], [0.01, -8.689, -9.858], [-2.522, -3.902, -9.846], [0.003, -4.149, -9.706], [-2.518, -8.435, -9.712], [0.012, -5.928, -9.711], [-2.525, -6.654, -9.702], [-3.782, -3.797, -8.97], [-1.246, -1.235, -8.977], [-1.239, -8.719, -8.922], [-1.276, -3.866, -8.916], [-1.254, -6.292, -8.863], [1.251, -3.887, -8.846], [1.267, -6.184, -8.851], [-1.262, -2.529, -8.069], [-3.77, -2.501, -8.069], [-3.796, -5.063, -8.039], [1.278, -7.525, -8.043], [-1.2, -7.532, -7.967], [-1.313, -5.054, -7.962], [1.261, -5.037, -7.888], [-2.516, -2.518, -7.163], [-2.504, -10.062, -7.154], [-0.012, -2.525, -7.151], [0.031, -7.545, -7.107], [-2.547, -5.042, -7.106], [-0.018, -5.044, -7.067], [-2.494, -7.547, -7.068], [0.0, -1.257, -6.256], [-2.532, -3.772, -6.241], [-2.504, -1.263, -6.243], [-0.017, -3.773, -6.222], [-2.499, -8.817, -6.221], [0.005, -6.298, -6.2], [-2.521, -6.292, -6.202], [-3.782, -3.773, -5.35], [-1.254, -1.262, -5.351], [-1.268, -3.77, -5.34], [-1.248, -8.818, -5.34], [1.268, -6.296, -5.329], [1.252, -3.775, -5.33], [-1.259, -6.294, -5.321], [-1.26, -2.516, -4.452], [-3.775, -2.519, -4.452], [1.262, -7.555, -4.45], [-3.779, -5.033, -4.45], [-1.258, -7.555, -4.445], [-1.26, -5.032, -4.446], [1.259, -5.035, -4.444], [-2.518, -5.036, -3.561], [-2.518, -2.518, -3.561], [0.0, -7.553, -3.561], [0.0, -5.036, -3.561], [0.0, -2.518, -3.561], [0.0, 0.0, -3.561], [-2.518, -7.553, -3.561], [-2.518, -3.777, -2.67], [-2.518, -1.259, -2.67], [0.0, -6.294, -2.67], [0.0, -3.777, -2.67], [0.0, -1.259, -2.67], [-2.518, -8.812, -2.67], [-2.518, -6.294, -2.67], [-1.259, -6.294, -1.78], [-1.259, -3.777, -1.78], [-1.259, -1.259, -1.78], [1.259, -6.294, -1.78], [1.259, -3.777, -1.78], [-3.777, -3.777, -1.78], [-1.259, -8.812, -1.78], [-1.259, -5.036, -0.89], [-1.259, -2.518, -0.89], [1.259, -7.553, -0.89], [1.259, -5.036, -0.89], [-3.777, -5.036, -0.89], [-3.777, -2.518, -0.89], [-1.259, -7.553, -0.89], [0.0, -7.553, 0.0], [0.0, -5.036, 0.0], [0.0, -2.518, 0.0], [0.0, 0.0, 0.0], [-2.518, -7.553, 0.0], [-2.518, -5.036, 0.0], [-2.518, -2.518, 0.0], [0.0, -6.294, 0.89], [0.0, -3.777, 0.89], [0.0, -1.259, 0.89], [-2.518, -8.812, 0.89], [-2.518, -6.294, 0.89], [-2.518, -3.777, 0.89], [-2.518, -1.259, 0.89], [-1.259, -1.259, 1.78], [1.259, -6.294, 1.78], [1.259, -3.777, 1.78], [-3.777, -3.777, 1.78], [-1.259, -8.812, 1.78], [-1.259, -6.294, 1.78], [-1.259, -3.777, 1.78], [1.259, -7.553, 2.67], [1.259, -5.036, 2.67], [-3.777, -5.036, 2.67], [-3.777, -2.518, 2.67], [-1.259, -7.553, 2.67], [-1.259, -5.036, 2.67], [-1.259, -2.518, 2.67], [0.0, -2.518, 3.561], [0.0, 0.0, 3.561], [-2.518, -7.553, 3.561], [-2.518, -5.036, 3.561], [-2.518, -2.518, 3.561], [0.0, -7.553, 3.561], [0.0, -5.036, 3.561], [-0.003, -3.78, 4.442], [-0.007, -6.299, 4.447], [-2.519, -3.775, 4.449], [-2.508, -8.811, 4.448], [0.005, -1.253, 4.443], [-2.51, -6.294, 4.453], [-0.007, -8.814, 4.456], [1.262, -6.298, 5.288], [-3.77, -6.276, 5.305], [-1.26, -1.278, 5.31], [-1.269, -3.803, 5.341], [-3.769, -3.743, 5.348], [-1.259, -6.313, 5.388], [-1.258, -8.802, 5.392], [1.264, -5.03, 6.134], [1.26, -7.564, 6.147], [-3.778, -4.98, 6.192], [-1.254, -2.569, 6.2], [-1.263, -5.07, 6.28], [-3.774, -2.477, 6.307], [-1.26, -7.564, 6.34], [0.005, -2.518, 7.049], [0.08, -5.047, 7.068], [2.437, -7.533, 7.111], [0.111, -7.557, 7.157], [-2.631, -7.567, 7.17], [-2.586, -5.033, 7.173], [-2.437, -2.509, 7.197], [0.322, -3.771, 7.882], [-0.31, -1.286, 7.891], [0.42, -6.279, 7.924], [2.056, -6.307, 7.979], [-3.032, -6.295, 7.99], [-1.991, -1.244, 8.036], [-2.501, -3.775, 8.081], [-0.933, -3.939, 9.226], [-4.019, -3.598, 9.208], [-0.277, -6.148, 9.679], [-2.486, -6.463, 9.748], [0.147, -8.545, 9.868], [-2.432, -9.027, 10.37], [-3.451, -4.85, 10.889], [-0.96, -2.858, 11.625], [-0.403, -5.231, 12.86], [-2.384, -5.872, 13.358], [-1.459, -0.902, 13.522], [-1.059, -9.113, 13.394], [0.669, -6.149, 15.091], [-3.181, -3.846, 15.012], [-0.676, -2.212, 15.145], [-1.948, -7.599, 14.746], [-1.433, -1.027, 16.881], [-0.927, -9.523, 17.109], [-0.033, -4.777, 17.388], [-2.238, -5.202, 17.241]]}, "structure_relaxed_in_r2scan": {"lattice_angstrom": [[-5.035, -2.518, 0.0], [2.518, -7.553, 0.0], [-0.388, -1.422, 32.648]], "species": ["P", "Sn", "Sn", "P", "P", "P", "P", "P", "P", "C", "C", "C", "C", "C", "C", "C", "C", "C", "C", "C", "C", "C", "C", "C", "C", "C", "C", "C", "C", "C", "C", "C", "C", "C", "C", "C", "C", "C", "C", "C", "C", "C", "C", "C", "C", "C", "C", "C", "C", "C", "C", "C", "C", "C", "C", "C", "C", "C", "C", "C", "C", "C", "C", "C", "C", "C", "C", "C", "C", "C", "C", "C", "C", "C", "C", "C", "C", "C", "C", "C", "C", "C", "C", "C", "C", "C", "C", "C", "C", "C", "C", "C", "C", "C", "C", "C", "C", "C", "C", "C", "C", "C", "C", "C", "C", "C", "C", "C", "C", "C", "C", "C", "C", "C", "C", "C", "C", "C", "C", "C", "C", "C", "C", "C", "C", "C", "C", "C", "C", "C", "C", "C", "C", "C", "C", "C", "C", "C", "C", "C", "C", "C", "C", "C", "C", "C", "C", "C", "C", "C", "C", "C", "C", "C", "C", "C", "P", "P", "P", "P", "P", "Sn", "P", "Sn", "P", "P", "P", "P", "Sn", "Sn", "P", "P", "P", "P", "P", "P"], "cartesian_positions_angstrom": [[-2.563, -2.077, -13.906], [0.136, -0.923, -13.612], [-1.523, -6.069, -13.543], [0.872, -4.666, -13.294], [0.106, -2.851, -11.16], [-2.582, -9.821, -11.082], [0.13, -7.179, -11.062], [-2.558, -2.543, -11.071], [-2.676, -5.382, -11.026], [-0.001, -1.268, -9.881], [0.008, -8.697, -9.864], [-2.519, -3.894, -9.828], [0.001, -4.167, -9.726], [-2.513, -8.419, -9.722], [0.007, -5.921, -9.705], [-2.525, -6.667, -9.702], [-3.79, -3.805, -8.974], [-1.249, -1.24, -8.988], [-1.239, -8.731, -8.932], [-1.272, -3.866, -8.92], [-1.257, -6.296, -8.866], [1.248, -3.89, -8.856], [1.271, -6.19, -8.864], [-1.254, -2.532, -8.074], [-3.776, -2.508, -8.071], [-3.798, -5.067, -8.046], [1.278, -7.528, -8.052], [-1.202, -7.538, -7.975], [-1.311, -5.06, -7.967], [1.26, -5.043, -7.896], [-2.514, -2.52, -7.171], [-2.51, -10.063, -7.157], [-0.008, -2.531, -7.152], [0.03, -7.55, -7.116], [-2.547, -5.044, -7.112], [-0.018, -5.046, -7.073], [-2.495, -7.546, -7.076], [0.0, -1.26, -6.259], [-2.531, -3.774, -6.246], [-2.503, -1.266, -6.248], [-0.016, -3.777, -6.222], [-2.504, -8.816, -6.227], [0.004, -6.301, -6.208], [-2.518, -6.293, -6.206], [-3.781, -3.775, -5.353], [-1.254, -1.266, -5.354], [-1.269, -3.776, -5.342], [-1.25, -8.82, -5.346], [1.264, -6.298, -5.332], [1.254, -3.778, -5.333], [-1.257, -6.298, -5.324], [-1.26, -2.521, -4.454], [-3.775, -2.519, -4.454], [1.262, -7.558, -4.453], [-3.779, -5.036, -4.453], [-1.258, -7.56, -4.447], [-1.26, -5.038, -4.446], [1.259, -5.037, -4.445], [-2.518, -5.036, -3.561], [-2.518, -2.518, -3.561], [0.0, -7.553, -3.561], [0.0, -5.036, -3.561], [0.0, -2.518, -3.561], [0.0, 0.0, -3.561], [-2.518, -7.553, -3.561], [-2.518, -3.777, -2.67], [-2.518, -1.259, -2.67], [0.0, -6.294, -2.67], [0.0, -3.777, -2.67], [0.0, -1.259, -2.67], [-2.518, -8.812, -2.67], [-2.518, -6.294, -2.67], [-1.259, -6.294, -1.78], [-1.259, -3.777, -1.78], [-1.259, -1.259, -1.78], [1.259, -6.294, -1.78], [1.259, -3.777, -1.78], [-3.777, -3.777, -1.78], [-1.259, -8.812, -1.78], [-1.259, -5.036, -0.89], [-1.259, -2.518, -0.89], [1.259, -7.553, -0.89], [1.259, -5.036, -0.89], [-3.777, -5.036, -0.89], [-3.777, -2.518, -0.89], [-1.259, -7.553, -0.89], [0.0, -7.553, 0.0], [0.0, -5.036, 0.0], [0.0, -2.518, 0.0], [0.0, 0.0, 0.0], [-2.518, -7.553, 0.0], [-2.518, -5.036, 0.0], [-2.518, -2.518, 0.0], [0.0, -6.294, 0.89], [0.0, -3.777, 0.89], [0.0, -1.259, 0.89], [-2.518, -8.812, 0.89], [-2.518, -6.294, 0.89], [-2.518, -3.777, 0.89], [-2.518, -1.259, 0.89], [-1.259, -1.259, 1.78], [1.259, -6.294, 1.78], [1.259, -3.777, 1.78], [-3.777, -3.777, 1.78], [-1.259, -8.812, 1.78], [-1.259, -6.294, 1.78], [-1.259, -3.777, 1.78], [1.259, -7.553, 2.67], [1.259, -5.036, 2.67], [-3.777, -5.036, 2.67], [-3.777, -2.518, 2.67], [-1.259, -7.553, 2.67], [-1.259, -5.036, 2.67], [-1.259, -2.518, 2.67], [0.0, -2.518, 3.561], [0.0, 0.0, 3.561], [-2.518, -7.553, 3.561], [-2.518, -5.036, 3.561], [-2.518, -2.518, 3.561], [0.0, -7.553, 3.561], [0.0, -5.036, 3.561], [-0.004, -3.781, 4.444], [-0.008, -6.299, 4.451], [-2.517, -3.774, 4.451], [-2.508, -8.811, 4.451], [0.002, -1.252, 4.446], [-2.511, -6.295, 4.455], [-0.008, -8.813, 4.459], [1.262, -6.301, 5.292], [-3.772, -6.28, 5.308], [-1.263, -1.274, 5.314], [-1.269, -3.803, 5.344], [-3.769, -3.745, 5.347], [-1.263, -6.308, 5.393], [-1.259, -8.801, 5.399], [1.262, -5.037, 6.139], [1.26, -7.561, 6.155], [-3.782, -4.985, 6.19], [-1.252, -2.564, 6.198], [-1.265, -5.066, 6.286], [-3.77, -2.482, 6.307], [-1.266, -7.559, 6.349], [0.004, -2.522, 7.048], [0.074, -5.052, 7.067], [2.439, -7.539, 7.116], [0.101, -7.559, 7.163], [-2.636, -7.569, 7.181], [-2.592, -5.03, 7.172], [-2.434, -2.509, 7.194], [0.319, -3.773, 7.871], [-0.304, -1.29, 7.897], [0.405, -6.278, 7.939], [2.053, -6.311, 8.0], [-3.037, -6.29, 7.994], [-1.994, -1.252, 8.041], [-2.496, -3.777, 8.064], [-0.938, -3.93, 9.218], [-3.998, -3.606, 9.215], [-0.334, -6.078, 9.693], [-2.524, -6.418, 9.776], [0.104, -8.562, 9.862], [-2.473, -9.026, 10.34], [-3.505, -4.814, 10.917], [-1.194, -2.792, 11.628], [-0.296, -4.998, 13.234], [-2.231, -5.781, 13.57], [-1.339, -0.885, 13.703], [-0.986, -8.975, 13.621], [0.842, -6.16, 15.306], [-3.144, -3.759, 15.181], [-0.591, -2.244, 15.26], [-1.807, -7.47, 15.039], [-1.409, -1.043, 17.014], [-0.899, -9.436, 17.24], [-0.001, -4.829, 17.677], [-2.193, -5.155, 17.474]]}}], "run_times": ["structure search with the learned potential PET-MAD, 2 runs (176 to 179 atoms): 729 to 820 s each on 16 vCPUs (AMD EPYC, Intel Xeon).", "r²SCAN relaxation in our DFT code (176 atoms): 188 s on 16 vCPUs (AMD EPYC).", "r²SCAN single point in our DFT code (176 atoms): 316 s on 16 vCPUs (AMD EPYC)."]}